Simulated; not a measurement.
{"formula": "Ba5SeS4", "space_group": "Immm", "property": "spin–orbit splittings at the band edges", "method": {"name": "r²SCAN with spin–orbit coupling", "program": "dft", "known_error": "In our tests on 11 semiconductors with no atom heavier than tellurium, r²SCAN's split-off energies were typically 5% under the measured ones (in Carrier and Wei, arXiv:cond-mat/0403409), while its gaps are usually too narrow, and its spin splittings have had only one test against measurement (Sakano et al., arXiv:1205.3005)."}, "notes": ["The bands, and so the gap, were made self-consistent with spin–orbit coupling, with no atom moved.", "The crystal has an inversion, which with time reversal keeps every level twofold, so no band's spins are split.", "Coordinates of k are in the reciprocal axes of the conventional cell.", "The remaining notes are on the crystal's structure and ground state.", "The gap in r²SCAN+rVV10 is typically 20 to 30% too narrow, by our tests."], "caution": "Some of these results are doubtful; see the notes after them.", "values": {"r²SCAN_gap_without_the_coupling_eV": 2.47, "r²SCAN_gap_with_the_coupling_eV": 2.39, "valence_top_at": "Γ", "conduction_bottom_at": "zone-boundary point k = (0.5, 0, 0.5)", "valence_spin_splitting_meV": 0, "valence_spin_splitting_coefficient_α_eV_Å": 0, "conduction_spin_splitting_meV": 0, "conduction_spin_splitting_coefficient_α_eV_Å": 0}, "structure": {"cell": {"a": 4.548, "b": 6.44, "c": 22.755}, "sites": [["Ba", "2a", 0, 0, 0], ["Ba", "4i", 0, 0, 0.1993], ["Ba", "4i", 0, 0, 0.3964], ["Se", "2d", 0.5, 0, 0.5], ["S", "4j", 0.5, 0, 0.1005], ["S", "4j", 0.5, 0, 0.2984]], "relaxed_in": "r²SCAN+rVV10", "starting_structure": "a calculated one from the Alexandria database"}, "ground_state": {"method": "r²SCAN+rVV10", "program": "dft", "energy_above_hull_meV_per_atom": 4, "magnetic_order": "none"}, "notes_on_the_results": {"notes": ["Without the coupling, the valence edge at Γ has three levels within 43 meV. With it, the second pair of levels there lies 33 meV lower than the first, and the third 240 meV lower. The closest fit to one threefold level has a split-off energy of 221 meV. That doesn't count as a value, since without the coupling another level lies only 297 meV beyond them, and may be among those pairs.", "Without the coupling, the conduction edge isn't a threefold level that lies clear of the other bands, so it gets no split-off energy."]}, "run_times": {"this_property": ["r²SCAN single point, 2 runs (10 atoms): 11 s (25 k-points) and 19 s (120 k-points) on 4 vCPUs (AMD EPYC).", "r²SCAN single point with band energies, 2 runs (10 atoms, 25 k-points): 11 s (bands at 20 k-points) and 16 s (bands at 52 k-points) on 4 vCPUs (AMD EPYC).", "r²SCAN+SOC single point with band energies (10 atoms, 25 k-points, with a search for the band edges over many further k-points): 21 s on 16 vCPUs (AMD EPYC).", "Together these used 9.4 vCPU-minutes."]}}